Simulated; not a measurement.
{"formula": "SrCa4S5", "space_group": "C2/m", "property": "lattice thermal conductivity", "of": {"temperature_K": 600}, "method": {"name": "the phonons' Boltzmann equation with three-phonon, four-phonon and isotope scattering, and wave-like tunnelling between branches, on forces from r²SCAN", "program": "The DFT code, phono3py 4.13 and FourPhonon 1.3, with our own scripts for the force constants", "known_error": "In our test of r²SCAN near 300 K on 44 crystals that are bonded in three dimensions, it lay typically 13% above single crystals' measured values and 50% above polycrystals', and one in ten was off by a factor of 2."}, "notes": ["Sr and Ca are ordered here on sites with like surroundings, over which a real sample may mix them at random. The conductivity is the ordered model's. Scattering by disorder is left out, so the disordered alloy's may be several times lower, above all where it mixes unlike masses.", "The conductivity is a mean over directions, for the perfect lattice as it is at 0 K, whether or not that survives to this temperature.", "The force constants were fitted to the forces in 142 randomly displaced supercells, with Born charges found by perturbation theory with r²SCAN.", "The strongest bonds set the cubic forces' share, which says little of a loosely held atom.", "The carriers' medians are weighted by the heat that each mode carries, and that of the free path needn't be the product of the other two. These medians follow whichever modes still carry the heat, so more scattering can raise them.", "Branches are counted from the lowest at each wavevector.", "The phonons' mesh has 1,050 wavevectors, and a listed mode's share of the heat is that of all its equivalent wavevectors together. The modes nearest Γ also stand for the longer waves that the mesh misses, so their shares, and those of the lowest frequencies, depend on the mesh. The four-phonon rates are sampled at random, so the lifetime and share of a mode that is scattered mostly that way can be far off.", "Tunnelling between branches is in the conductivity, and is left out of the shares of the heat and of the medians.", "An element's sites are numbered in the order in which the structure lists them.", "Wavevectors q are in the reciprocal axes of the conventional cell.", "The remaining notes are on the crystal's structure and ground state.", "The gap in r²SCAN is typically 20 to 30% too narrow, by our tests."], "structure": {"cell": {"a": 13.527, "b": 4.077, "c": 9.996, "beta": 119.49}, "sites": [["Sr", "2a", 0, 0, 0], ["Ca", "4i", 0.2001, 0, 0.7967], ["Ca", "4i", 0.4008, 0, 0.5986], ["S", "2c", 0, 0, 0.5], ["S", "4i", 0.203, 0, 0.3069], ["S", "4i", 0.3954, 0, 0.1051]], "relaxed_in": "r²SCAN", "starting_structure": "a calculated one from the Alexandria database"}, "values": {"conductivity_W_per_m_K": 4.3, "conductivity_by_axis_W_per_m_K": {"a": 4.0, "b": 5.3, "c": 3.9}, "principal_conductivities_W_per_m_K": [3.4, 4.2, 5.3], "isotopically_pure_conductivity_W_per_m_K": 4.3, "conductivity_in_100_nm_grains_W_per_m_K": 3.2, "conductivity_by_axis_within_one_100_nm_grain_W_per_m_K": {"a": 3.0, "b": 3.9, "c": 2.8}, "frequency_below_which_heat_is_carried_in_100_nm_grains_cm-1": {"50%": 100, "90%": 198}, "percent_of_heat_by_the_lowest_three_branches_in_100_nm_grains": 53, "lattice_thermal_diffusivity_mm2_per_s": 2.5, "isochoric_heat_capacity_MJ_per_m3_K": 1.69, "heat_carriers": {"median_free_path_nm": 16, "median_speed_km_per_s": 3.1, "median_lifetime_ps": 4.9, "percent_of_heat_capacity_that_carries_half_the_heat": 1.9}, "frequency_below_which_heat_is_carried_cm-1": {"50%": 77, "90%": 181}, "percent_of_heat_by_frequency_cm-1": {"0 to 25": 8, "25 to 50": 23, "50 to 75": 17, "75 to 100": 13, "100 to 125": 10, "125 to 150": 8, "150 to 175": 8, "175 to 200": 5, "200 to 225": 1, "225 to 250": 1, "over 250": 5}, "percent_of_heat_by_branch": {"1": 34, "2": 16, "3": 14, "4": 5, "5": 4, "6": 3, "7 to 30": 25}, "modes_that_carry_the_most_heat": [{"branch": 1, "at": "q = (0, 1/15, 0)", "equivalent_wavevectors": 2, "frequency_cm-1": 19, "speed_km_per_s": 3.4, "lifetime_ps": 210, "percent_of_heat": 3.9}, {"branch": 2, "at": "q = (1/5, 1/15, −1/7)", "equivalent_wavevectors": 4, "frequency_cm-1": 27, "speed_km_per_s": 3.3, "lifetime_ps": 120, "percent_of_heat": 3.4}, {"branch": 1, "at": "q = (1/5, 1/15, −1/7)", "equivalent_wavevectors": 4, "frequency_cm-1": 26, "speed_km_per_s": 3.3, "lifetime_ps": 100, "percent_of_heat": 3.0}, {"branch": 1, "at": "q = (1/5, 0, −1/7)", "equivalent_wavevectors": 2, "frequency_cm-1": 19, "speed_km_per_s": 3.5, "lifetime_ps": 150, "percent_of_heat": 2.7}, {"branch": 3, "at": "q = (0, 1/15, 1/7)", "equivalent_wavevectors": 4, "frequency_cm-1": 47, "speed_km_per_s": 6.0, "lifetime_ps": 10, "percent_of_heat": 1.0}, {"branch": 1, "at": "q = (1/5, 1/15, 0)", "equivalent_wavevectors": 4, "frequency_cm-1": 28, "speed_km_per_s": 3.6, "lifetime_ps": 26, "percent_of_heat": 0.9}, {"branch": 1, "at": "q = (1/5, 2/15, −1/7)", "equivalent_wavevectors": 4, "frequency_cm-1": 41, "speed_km_per_s": 3.2, "lifetime_ps": 42, "percent_of_heat": 0.9}, {"branch": 3, "at": "q = (0, 1/15, 0)", "equivalent_wavevectors": 2, "frequency_cm-1": 34, "speed_km_per_s": 6.1, "lifetime_ps": 14, "percent_of_heat": 0.8}], "heat_capacity_weighted_anharmonic_linewidth_percent_of_frequency": 2.2, "that_linewidth_without_four_phonon_scattering_percent": 1.0, "cubic_forces_at_classical_thermal_displacements_percent_of_harmonic": 24, "four_phonon_percent_of_heat_carrying_phonons_scattering": 17, "tunnelling_percent_of_conductivity": 8}, "ground_state": {"method": "r²SCAN", "program": "dft", "energy_above_hull_meV_per_atom": 11, "magnetic_order": "none"}, "notes_on_the_results": {"notes": ["The direction of the lowest principal value lies 26° from the normal to a and b.", "The conductivity would be 32% higher without four-phonon scattering, and 1% lower in the relaxation-time approximation.", "Our own correction for the longest sound waves, which phono3py's mesh samples poorly, gives 9% of the conductivity.", "The grains' walls are taken to scatter every phonon. The conductivity in grains includes 0.36 W/(m K) of tunnelling, which was calculated again with the walls' scattering added to the modes' widths. The values by axis within one grain include tunnelling.", "Tunnelling isn't calculated again for the mean values without four-phonon scattering and with one isotope of each element, but is held at 0.36 W/(m K).", "By the fitted force constants, the lowest optical mode at Γ is 103 cm⁻¹, moving the atoms mostly along b, with 51% of its kinetic energy on Sr, 26% on Ca (26% on Ca2) and 23% on S; and the lowest mode of the waves that double the cell, at q = (0, 0, 1/2), is 61 cm⁻¹, moving the atoms mostly along b, with 48% of its kinetic energy on Sr, 29% on S (23% on S3) and 23% on Ca (20% on Ca1). A mode can be low because its atoms are heavy, so these shares needn't show which atom is held most loosely.", "A separate calculation of its harmonic spectrum, by frozen waves, found no imaginary mode at its own wavevectors."]}, "run_times": {"this_property": ["Drawing of randomly displaced supercells: 1 s on 4 vCPUs (AMD EPYC).", "r²SCAN single point, 94 runs: from 7 s (40 atoms, 2×2×2 k-mesh) to 30 s (50 atoms, 24 k-points) on 16 vCPUs (AMD EPYC), summing to 17 min.", "r²SCAN single point, 52 runs: from 13 s (30 atoms, 2×2×2 k-mesh) to 29 s (40 atoms, 6 k-points) on 4 vCPUs (AMD EPYC), summing to 19 min.", "r²SCAN DFPT permittivity and Born charges with their ground state (10 atoms, 48 k-points, further k-points of its own for the field's response): 16 s on 16 vCPUs (AMD EPYC).", "phono3py and FourPhonon, phonon Boltzmann transport with three-phonon scattering and randomly sampled four-phonon processes, after a fit of force constants to given forces (10 atoms, 1,050 three-phonon q-points): 5.6 min on 16 vCPUs (Intel Xeon).", "Together these used 7.4 vCPU-hours."]}}